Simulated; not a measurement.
{"formula": "In5Te3", "space_group": "Cmcm", "property": "orbital make-up of the electronic states", "method": {"name": "r²SCAN+rVV10, with Löwdin's projections of the states", "program": "our DFT code", "known_error": "In our tests on 61 crystals, our DFT code and VASP agreed within 0.05 eV on a centre and 1 point on a share nine times in ten, but another choice of orbitals often changes a share by 10 to 60% of itself, and typically moves a centre by 0.1 eV, or by 0.3 for an early metal's d and 0.7 for a metal's p."}, "notes": ["Our DFT code projects the states on free atoms' orbitals, made orthogonal by Löwdin's method, and our own script averages over energy, so counts and shares are approximate.", "A shell's centre is the mean energy of the middle 80% of its filled states, over all its element's atoms, and its marks are the means around their 10% and 90% points. Its count includes its share of the bonds, so a formally empty shell has one too.", "Energies are from the Fermi level, and states are counted down to −17 eV. A shell may have gaps between its marks, so its centre is a mean and needn't be a level. Weight in a distant band can pull a mark far out, and the centre too.", "Densities of states are of both spins, and are converged to about 5%, except beside narrow peaks and in dips. Those at the Fermi level are averaged over about 0.1 eV, so beside a steep edge they take in its tail.", "The rest of the states lies in shells that aren't named, such as most elements' outer s, or in no orbital, as between the atoms.", "These states are calculated without spin–orbit coupling, which would split In 5p and Te 5p."], "structure": {"cell": {"a": 11.275, "b": 8.749, "c": 9.596}, "sites": [["In", "4c", 0, 0.0145, 0.25], ["In", "8f", 0, 0.2959, 0.5654], ["In", "8g", 0.2389, 0.7489, 0.25], ["Te", "4c", 0, 0.362, 0.25], ["Te", "8e", 0.2001, 0, 0]], "relaxed_in": "r²SCAN+rVV10", "starting_structure": "a calculated one from the Alexandria database"}, "values": {"filled_shells": {"In 5s": {"electrons_per_atom": 1.5, "centre_eV": -4.08, "lower_mark_eV": -7.4, "upper_mark_eV": -0.7}, "In 5p": {"electrons_per_atom": 1.4, "centre_eV": null, "lower_mark_eV": null, "upper_mark_eV": -1.0}, "Te 5s": {"electrons_per_atom": 1.8, "centre_eV": -11.03, "lower_mark_eV": -12.0, "upper_mark_eV": -6.5}, "Te 5p": {"electrons_per_atom": 4.2, "centre_eV": -2.67, "lower_mark_eV": -5.7, "upper_mark_eV": -0.8}}, "states_at_the_fermi_level_per_eV_per_atom": 0.32, "mean_states_per_eV_per_atom_in_ranges_from_the_fermi_level": {"−1.5 to 0 eV": 0.51, "−0.3 to 0 eV": 0.41, "0 to 0.3 eV": 0.23, "0 to 1.5 eV": 0.29}, "shares_at_the_fermi_level_percent": {"Te 5p": 40, "In 5s": 37, "In 5p": 18, "Te 5s": 2, "the rest": 2}, "states_at_the_fermi_level_per_eV_per_atom_of_its_element": {"In 5s": 0.19, "In 5p": 0.094, "Te 5s": 0.018, "Te 5p": 0.34}}, "ground_state": {"method": "r²SCAN+rVV10", "program": "our DFT code", "energy_above_hull_meV_per_atom": 114, "magnetic_order": "none"}, "notes_on_the_results": {"notes": ["Part of In 5p lies far down, among the s bands, which pull its lower mark down to −11.2 eV, and can pull its centre too, which comes out at −4.35 eV, so neither is given as a value.", "Within 1.5 eV of the Fermi level the density of states, per eV and atom and averaged over about 0.1 eV, is highest (0.81) at the lower end of that range. Within 1.5 eV of the Fermi level it is lowest (0.11) at +0.45 eV.", "The remaining notes are on the crystal's structure and ground state.", "Another structure of this formula, one built by analogy in space group I4/mcm, lies 34 meV per atom below the crystal."]}, "run_times": {"this_property": ["Our DFT code, r²SCAN+rVV10 single point with density of states (16 atoms, 100 k-points, 700-point k-mesh for the density of states): 61 s on 16 vCPUs (AMD EPYC)."]}}